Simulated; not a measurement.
{"molecule": "NH2Cl", "what": "The cross section and rate for the ionisation of chloroamine by electrons, with its polarisability, in the gas", "formula": "H2ClN", "about": "Each species is calculated as one molecule in vacuum, in its lowest form found. Molecules are chosen to fill series, and some have never been made.", "series": ["The ions of MH2Cl, in the gas", "The ions of NClX2, in the gas", "The ions of NH2X, in the gas", "The ions of NHₙCl, in the gas", "The ions of NH₃₋ₙClₙ, in the gas"], "method": {"structure": "The lowest form found of the neutral, a singlet, from starts that the learned potential OrbMol-v2 proposed. It was relaxed in ωB97X-D3(BJ), in PySCF.", "cross_section": "The binary-encounter-Bethe (BEB) model of Kim and Rudd (Phys. Rev. A 50, 3954), a formula with no fitted constant, on the binding and kinetic energies of Hartree–Fock orbitals from PySCF 2.15.1. Those are in def2-TZVP. The level with the largest share (96%) of the orbital that ωB97X-D3(BJ)'s ion lacks is moved to ωB97M-V's vertical ionisation energy, as is any that lies above that, and the others keep Hartree–Fock's energies, which are often too deep. The rates depend strongly on those levels, so they're rougher than the peak. It's the total over all the ions that a collision gives, but leaves out excitation followed by autoionisation. Orbitals of like energies are listed together. Atoms beyond Ne have that basis uncontracted, and SBKJC core potentials, after Huo and Kim (Chem. Phys. Lett. 319, 576). Ionisation from those cores is left out.", "on_G₀W₀'s_levels": "The same sum, on ωB97X-D3(BJ)'s orbitals in that basis, with their binding energies from PySCF's G₀W₀ (density-fitted, by analytic continuation), and with no level moved. Each estimates a band of the photoelectron spectrum, without spin–orbit coupling, though beyond about 20 eV a real band often breaks up into satellites. Levels that DFT puts deeper than 40 eV only keep DFT's energies, and are marked so. A level's make-up is Löwdin's, in the free atoms' orbitals.", "dipole_and_polarisability": "ωB97M-V without its VV10 term, in PySCF, with all electrons in x2c-TZVPPall and diffuse functions. The polarisability is the electronic part alone, from the dipole in small static fields."}, "checks_against_measurements": ["On 13 measured peak cross sections of main-group molecules (etchants, CO2 and halides of Si, Ga, Ge and Sn), BEB on Hartree–Fock's levels is off by a mean of 1.54 Å² (20.6%), and it misses the limits that were set beforehand (20% in values, 50% in their differences, and 85% of those with the right sign). Its mean signed error is -9.8%, and its largest is 3.71 Å². Its differences between related molecules are 38% off, and 10 of the 11 that are clearly not zero have the right sign. On those 13, BEB on G₀W₀'s levels is off by 22.7%, and misses the limits too. On 7 more (alcohols, oxides of nitrogen and C2H2), which are too few to judge, the two are off by 12.5% and 20.6%, or 16.1% and 19.5% with a rough value for SiMe4.", "The rates, and the cross sections away from the peak, aren't checked.", "On 240 measured photoelectron bands up to 20 eV, of 50 small closed-shell molecules with no metal (matched in order), G₀W₀ is off by a mean of 0.24 eV (1.6%) and at most 1.0 eV, which passes the limit of 3% that was set beforehand. On 58 measured first bands of closed shells, many with heavy atoms, G₀W₀ is off by a mean of 0.15 eV (1.3%) and at most 0.5 eV, which passes the limit of 3% that was set beforehand. Radicals' aren't checked.", "On 16 measured polarisabilities (of hydrides, halides, three metallocenes and OsO4), ωB97M-V is off by a mean of 0.31 Å³ (3.6%), which passes the limit of 6% that was set beforehand, as do its trends. Its mean signed error is -2.2%, and its largest is 0.93 Å³. Its differences between related molecules are 11% off, and 23 of the 23 that are clearly not zero have the right sign."], "vertical_ionisation_energy_eV": {"ωB97M-V": 10.35, "PBE0-D3(BJ)": 10.24, "r²SCAN-D4": 10.13, "B2GP-PLYP-D3(BJ)": 10.32, "CCSD(T)": 10.38}, "Hartree–Fock_orbitals_[binding_eV,kinetic_eV,electrons]": [[11.0, 36.1, 2, "moved to the ionisation energy"], [12.3, 26.1, 2], [14.6, 32.5, 2], [16.6, 33.4, 2], [19.0, 34.8, 2], [27.5, 29.1, 2], [33.8, 37.1, 2], [425.1, 602.1, 2]], "BEB_cross_section_Å²": {"12 eV": 0.19, "15 eV": 0.787, "20 eV": 2.02, "30 eV": 3.86, "50 eV": 5.43, "70 eV": 5.79, "100 eV": 5.65, "200 eV": 4.49, "500 eV": 2.63, "1000 eV": 1.59}, "its_peak": {"eV": 76, "Å²": 5.8}, "BEB_rate_coefficient_for_Maxwellian_electrons_m³_per_s": {"kT = 2 eV": {"value": 1.2e-16, "with_the_methods'_highest_and_lowest_ionisation_energies": [1.2e-16, 1.3e-16]}, "kT = 3 eV": {"value": 1.1e-15, "with_the_methods'_highest_and_lowest_ionisation_energies": [1.1e-15, 1.1e-15]}, "kT = 5 eV": {"value": 7.2e-15, "with_the_methods'_highest_and_lowest_ionisation_energies": [7.2e-15, 7.5e-15]}, "kT = 10 eV": {"value": 3.9e-14, "with_the_methods'_highest_and_lowest_ionisation_energies": [3.9e-14, 4e-14]}}, "on_G₀W₀'s_levels": {"G₀W₀_levels_[binding_eV,kinetic_eV,electrons,make-up]": [[10.4, 38.6, 2, "51% Cl 3p, 42% N 2p"], [11.9, 26.5, 2, "93% Cl 3p"], [13.7, 31.6, 2, "53% Cl 3p, 42% N 2p"], [16.0, 33.7, 2, "43% Cl 3p, 41% N 2p"], [17.9, 35.2, 2, "62% N 2p, 29% H 1s"], [24.3, 30.7, 2, "57% Cl 3s"], [29.6, 36.7, 2, "43% N 2s, 29% Cl 3s"], [393.6, 601.5, 2, "100% N 1s", "DFT's"]], "BEB_cross_section_Å²": {"12 eV": 0.174, "15 eV": 0.863, "20 eV": 2.2, "30 eV": 4.16, "50 eV": 5.83, "70 eV": 6.19, "100 eV": 6.02, "200 eV": 4.76, "500 eV": 2.78, "1000 eV": 1.68}, "its_peak": {"eV": 74, "Å²": 6.2}, "BEB_rate_coefficient_for_Maxwellian_electrons_m³_per_s": {"kT = 2 eV": 1.3e-16, "kT = 3 eV": 1.1e-15, "kT = 5 eV": 7.8e-15, "kT = 10 eV": 4.2e-14}, "agreement": "Its first level, at 10.43 eV, is 1% above ωB97M-V's vertical ionisation energy. Its peak is 7% above that on Hartree–Fock's levels, and its rate at kT = 3 eV is 7% above theirs."}, "in_ωB97M-V": {"dipole_moment_D": 1.93, "mean_polarisability_Å³": 4.01}, "atoms_in_ωB97X-D3(BJ)_Å": "N 0.000 0.000 0.000; H -0.573 -0.839 -0.008; H -0.640 0.788 -0.045; Cl 0.671 0.063 1.597", "run_times": ["ωB97X-D3(BJ) relaxations of a neutral species, with its vibrations, and its single points in four functionals and with spin–orbit coupling, and its ions at that structure, its Hartree–Fock orbitals and its dipole in small fields, in PySCF (4 atoms): 49 s on 4 vCPUs (AMD EPYC).", "ωB97X-D3(BJ) single points of a neutral and its cation, with the neutral's Hartree–Fock orbitals and G0W0 levels, in PySCF (4 atoms): 10 s on 4 vCPUs (AMD EPYC)."]}